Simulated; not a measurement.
{"formula": "SrGeOS", "space_group": "Pbcm", "property": "band gap under pressure", "method": {"name": "r²SCAN, from cells of slightly less and more volume with the shape and atoms relaxed, at 0 K", "program": "dft", "known_error": "In our tests of r²SCAN on nine mostly stiff crystals without moments, the gap's dE/d ln V was on average 1.0 eV from the measured one and its dE/dP 7 meV per GPa, though a soft crystal's error per GPa can be many times that."}, "notes": ["The remaining notes are on the crystal's structure and ground state.", "The gap in r²SCAN is typically 20 to 30% too narrow, by our tests."], "values": {"gap_slope_with_pressure_meV_per_GPa": -51.5, "gap_slope_with_log_volume_eV": 2.31, "least_direct_gap_slope_with_log_volume_eV": 1.32, "hydrostatic_bulk_modulus_GPa": 44.8}, "structure": {"cell": {"a": 8.048, "b": 7.515, "c": 5.763}, "sites": [["Sr", "4d", 0.1869, 0.0075, 0.25], ["Ge", "4d", 0.4031, 0.6171, 0.25], ["O", "4c", 0.6909, 0.25, 0], ["S", "4d", 0.1776, 0.4137, 0.25]], "relaxed_in": "r²SCAN", "starting_structure": "a calculated one from the Open Quantum Materials Database"}, "ground_state": {"method": "r²SCAN", "program": "dft", "energy_above_hull_meV_per_atom": 105, "band_gap_eV": 2.53, "magnetic_order": "none"}, "notes_on_the_results": {"notes": ["With 2% less and more volume (steps of 0.02 in ln V), and the shape and atoms relaxed, the pressure changes by +0.95 and −0.85 GPa, which is a bulk modulus of 44.8 GPa. Each 1% of volume changes a by 0.47%, b by 0.33% and c by 0.20%.", "The r²SCAN gap changes by −47 meV when squeezed and by +46 meV when stretched, so dE/d ln V is 2.31 eV and dE/dP is −51.5 meV per GPa.", "The least direct gap changes by −26 meV when squeezed and by +26 meV when stretched, so its dE/d ln V is 1.32 eV and its dE/dP is −29.5 meV per GPa."]}, "run_times": {"this_property": ["r²SCAN relaxation in a fixed cell, 8 runs (16 atoms, 120 k-points): from 10 s (2 steps) to 27 s (6 steps) on 16 vCPUs (AMD EPYC), summing to 2.1 min.", "r²SCAN single point with band energies, 3 runs (16 atoms, bands at 47 k-points): from 9 s (36 k-points) to 10 s (24 k-points) on 16 vCPUs (AMD EPYC), summing to 29 s.", "Together these used 41 vCPU-minutes."]}}